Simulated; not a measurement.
{"formula": "Ni(OH)Cl", "space_group": "R3m", "property": "effective masses", "method": {"name": "r²SCAN+U+rVV10 without spin–orbit coupling or phonons, as the bare bands' conductivity masses, averaged over each edge's carriers at 300 K", "program": "The DFT code and BoltzTraP2 26.3.1"}, "notes": ["A carrier's mass is the harmonic mean over directions.", "The distance to the next band is the least at one k-point, among the states within 0.1 eV of the edge.", "The moments are held in their order, which a real crystal may have lost at 300 K. Another order, even of nearly the same energy, can halve or double a heavy mass.", "Values are capped at 50 mₑ. A heavier mass is only rough, and the interpolation's noise can make it far too light.", "These masses can depend strongly on the U, and with the same U two codes differed by a quarter in one of our tests. Real carriers in such a crystal may hop as small polarons, which are left out.", "The remaining notes are on the crystal's structure and ground state.", "In our tests on oxides of divalent Mn or Ni, the gap in r²SCAN with a U was mostly too narrow, by up to 1.8 eV.", "r²SCAN+U+rVV10 can choose the wrong magnetic order, or give one to a crystal that really has none."], "caution": "Some of these results are doubtful; see the notes after them.", "values": {"electron_mass_mₑ": 5.3, "electron_masses_by_direction_mₑ": {"in the ab plane": 3.5, "along c": "over 50"}, "electron_density_of_states_mass_mₑ": 9.7, "effective_density_of_conduction_states_at_300_K_per_cm3": 7.6e+20, "distance_to_the_next_conduction_band_of_its_spin_eV": 0.4, "hole_mass_mₑ": 2.3, "hole_masses_by_direction_mₑ": {"in the ab plane": 1.5, "along c": "over 50"}, "hole_density_of_states_mass_mₑ": 5.2, "effective_density_of_valence_states_at_300_K_per_cm3": 3e+20, "distance_to_the_next_valence_band_of_its_spin_eV": 0.0}, "structure": {"cell": {"a": 3.277, "c": 15.614}, "sites": [["Ni", "3a", 0, 0, 0], ["O", "3a", 0, 0, 0.2779], ["H", "3a", 0, 0, 0.2159], ["Cl", "3a", 0, 0, 0.7625]], "relaxed_in": "r²SCAN+U+rVV10 (U = 2.4 eV on Ni)", "starting_structure": "a calculated one from the Alexandria database"}, "ground_state": {"method": "r²SCAN+U+rVV10", "program": "dft", "energy_above_hull_meV_per_atom": 42, "magnetic_order": "antiferromagnetic"}, "notes_on_the_results": {"notes": ["Electrons: 3.53 mₑ in the ab plane and 1700 along c, with a harmonic mean of 5.29. Their density-of-states mass, with all bands and valleys, is 9.73 mₑ. At the edge's own wavevector, the next band of its spin lies 0.62 eV higher. Among the states within 0.1 eV of the edge, that vertical distance falls to about 0.40 eV.", "Holes: 1.52 mₑ in the ab plane and 1500 along c, with a harmonic mean of 2.28. Their density-of-states mass, with all bands and valleys, is 5.21 mₑ. Two bands of one spin meet at the edge, to within 5 meV.", "The magnetic cell is twice as large as the crystal's primitive cell. That folds the bands, so the next band can be the same one, brought from another wavevector.", "The remaining notes are on the crystal's structure and ground state.", "The crystal's relaxation began in space group Cm with 4 atoms in the primitive cell, and ended within 0.03 Å of the higher symmetry of space group R3m.", "The crystal lies 42 meV per atom above another structure of this formula, one built by analogy with a form of CuOHCl, in space group P2_1/c."], "on_the_method": {"known_error": "We have no test on magnets or on bands as narrow as its electrons', whose masses depend strongly on the functional and the U, and whose real carriers often hop as small polarons."}}, "run_times": {"this_property": ["r²SCAN+U+rVV10 single point with band energies, 6 runs (8 atoms, 363 k-points, spin-polarised): from 6 s (bands at 1 k-point) to 33 s (bands at 320 k-points) on 16 vCPUs, summing to 2.2 min.", "BoltzTraP2, band interpolation and Boltzmann transport (8 atoms, 8 bands, 622 irreducible k-points): 15 s on 4 vCPUs (AMD EPYC).", "Together these used 36 vCPU-minutes."]}}